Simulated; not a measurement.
{"formula": "V5O12", "space_group": "C2", "property": "piezoelectric response", "method": {"name": "r²SCAN+U (U = 1 eV on V), from the Berry phases and stresses of strained cells, the Born charges and the vibrations at Γ, at 0 K, with those charges from Berry phases, and with the electronic permittivity in HSE06, in its magnetic order", "program": "dft", "known_error": "In our tests of r²SCAN on three crystals like wurtzite, d₃₃ was 2 to 20% from the measured one, and a soft crystal's coefficients, or those whose electrons' and atoms' parts largely cancel, can be much further off; none of those tests was on a magnet."}, "notes": ["Perturbation theory here doesn't take r²SCAN with spin, so the electronic permittivity, on which k² and g rest in part, is HSE06's. In our tests HSE06's electronic permittivity was 5% below the measured one in MnO, and 7 to 25% below PBEsol+U's in four oxides.", "The coefficients are the independent ones of one domain, in Voigt's notation, with x along a and y in the plane of a and b. e is for a held strain, and d for a free crystal. Both change sign in the inverted crystal.", "The remaining notes are on the crystal's structure and ground state.", "r²SCAN+U can choose the wrong magnetic order, or give one to a crystal that really has none.", "A U can give moments to a compound with one d electron that really has none, as it does the metal SrVO₃, and VO₂, whose ions really pair."], "caution": "Some of these results are doubtful; see the notes after them.", "values": {"largest_longitudinal_e_C_per_m2": 0.71, "largest_longitudinal_d_pC_per_N": 16.8, "largest_shear_d_pC_per_N": 22.7, "size_of_hydrostatic_d_pC_per_N": 8.2, "largest_longitudinal_g_mV_m_per_N": 149, "largest_thickness_coupling_k2_percent": 5.5, "largest_shear_thickness_coupling_k2_percent": null, "largest_clamped_film_e31f_C_per_m2": 0.73, "largest_harvesting_figure_GPa": 3.9, "e_C_per_m2": {"e14": 0.18, "e16": -0.09, "e21": 0.22, "e22": -0.55, "e23": -0.37, "e25": 0.05, "e34": -0.34, "e36": 0.55}, "d_pC_per_N": {"d14": 7.5, "d16": -3.0, "d21": 11.1, "d22": -16.8, "d23": -2.5, "d25": 5.6, "d34": -16.0, "d36": 15.5}, "elastic_constants_GPa": {"C11": 94.7, "C12": 43.6, "C13": 29.2, "C22": 58.4, "C23": 26.3, "C33": 96.2, "C44": 24.6, "C55": 24.6, "C66": 39.0, "C15": -4.6, "C25": 2.4, "C35": -2.4, "C46": 3.3}}, "structure": {"cell": {"a": 10.032, "b": 8.586, "c": 5.86, "beta": 110.25}, "sites": [["V", "2a", 0, 0, 0], ["V", "4c", 0.2001, 0.6615, 0.9807], ["V", "4c", 0.2191, 0.4819, 0.5066], ["O", "4c", 0.0999, 0.9939, 0.3267], ["O", "4c", 0.1244, 0.1659, 0.9512], ["O", "4c", 0.1329, 0.567, 0.6968], ["O", "4c", 0.1332, 0.8423, 0.9565], ["O", "4c", 0.1575, 0.5576, 0.2036], ["O", "4c", 0.1818, 0.302, 0.4836]], "relaxed_in": "r²SCAN+U (U = 1 eV on V)", "starting_structure": "a calculated one from the Alexandria database"}, "ground_state": {"method": "r²SCAN+U", "program": "dft", "energy_above_hull_meV_per_atom": 50, "magnetic_order": "antiferromagnetic"}, "notes_on_the_results": {"notes": ["The longitudinal e is largest in size along (x, y, z) = (−0.31, 0.73, 0.61), at −0.71 C/m². Of that, −0.06 comes from the electrons with the atoms held, and −0.65 from the atoms' shifts, to which the vibration at 650 cm⁻¹ (72% O and 28% V, by kinetic energy) gives −0.35.", "A plate's most nearly longitudinal thickness vibration has a coupling k² of up to 5.5%, with the plate's normal along (x, y, z) = (−0.15, 0.90, 0.41). Along it, the static permittivity with the cell held is 12.6, and the stiffness against stretching is 65 GPa. A shear thickness vibration's k² is too unsure to count as a result, since a small error in the forces would change it by more than a quarter.", "In a film that its substrate holds in the plane, the transverse coefficient e₃₁,f, which is the charge on its faces for a stretch in the plane, is up to 0.73 C/m² in size, with the film's normal along (x, y, z) = (−0.20, 0.55, 0.81). With that normal, e₃₁,f is +0.73 C/m² for a stretch along (x, y, z) = (0.88, 0.47, −0.10), against +0.05 for one across that. Of the +0.73, +0.06 comes from the electrons with the atoms held, and +0.67 from the atoms' shifts, to which the vibration at 64 cm⁻¹ (57% O and 43% V, by kinetic energy) gives +0.43. The harvesting figure e₃₁,f²/ε is up to 3.9 GPa, with the normal along b, where e₃₁,f is 0.64 C/m² in size and the film's relative permittivity is 11.8.", "In size, the largest longitudinal d is 16.8 pC/N, along b. The largest voltage coefficient g of a plate with electrodes on its faces, which is d over the free crystal's permittivity, both along its normal, is 149 mV m/N, along b. The largest shear coefficient of any cut is 22.7 pC/N in size, with the field along (x, y, z) = (−0.50, 0.00, 0.86), and the shear in a plane that contains the field. The hydrostatic coefficient, which is the polarisation that an equal pressure on all sides gives, is 8.2 pC/N in size. For a field along the polar axis, in whichever sense gives the larger result, the least of the three principal strain coefficients is −11.7 pC/N.", "Those oversensitive figures came out as follows: the shear k² 8.2%.", "For comparison, the crystal was relaxed again and calculated wholly in PBEsol, with a U of 2.4 eV on V. Its volume there is 0.4% larger. Its gap on the k-mesh is then 1.14 eV. That gives a largest longitudinal e of 0.79 C/m² and d of 23.8 pC/N. That relaxation, and any run in PBEsol with phonons or Berry phases, count in this record's times, but not in its values.", "The remaining notes are on the crystal's structure and ground state.", "Another structure of this formula, one from the Materials Project in space group P2_1/c, lies 21 meV per atom below the crystal."]}, "run_times": {"this_property": ["r²SCAN+U finite-difference Γ-point phonons with their ground state (34 atoms, 54 k-points, spin-polarised): 2.6 h on 16 vCPUs (AMD EPYC).", "r²SCAN+U single point with Berry-phase polarisation, 61 runs (34 atoms, spin-polarised): from 4.4 min (96 k-points) to 17 min (140 k-points) on 16 vCPUs (AMD EPYC), summing to 9.6 h.", "HSE06 single point (34 atoms, 20 k-points, spin-polarised): 22 min on 16 vCPUs (AMD EPYC).", "HSE06 DFPT permittivity and Born charges with their ground state (34 atoms, 20 k-points, spin-polarised): 2.3 h on 32 vCPUs (AMD EPYC).", "PBEsol+U single point, 2 runs (34 atoms, 24 k-points, spin-polarised): 47 to 51 s each on 4 vCPUs (AMD EPYC).", "PBEsol+U single point (34 atoms, 90 k-points, spin-polarised): 34 s on 16 vCPUs (AMD EPYC).", "PBEsol+U search for the lowest filling of the orbitals (34 atoms, 6 k-points, spin-polarised, light settings): 2.2 min on 4 vCPUs (AMD EPYC).", "PBEsol+U relaxation (34 atoms, 24 k-points, spin-polarised, 9 steps): 38 s on 16 vCPUs (AMD EPYC).", "PBEsol+U single point with band energies, 3 runs (34 atoms, 90 k-points, spin-polarised): from 31 s (bands at 11 k-points) to 89 s (bands at 82 k-points) on 16 vCPUs (AMD EPYC), summing to 3.1 min.", "PBEsol+U DFPT Γ-point phonons, permittivity and Born charges with their ground state (34 atoms, 54 k-points, 96-point k-mesh for the field's response in a reduced basis, spin-polarised): 2.9 h on 32 vCPUs (AMD EPYC).", "PBEsol+U single point with Berry-phase polarisation, 9 runs (34 atoms, 96 k-points, spin-polarised): 4.6 to 6.9 min each on 16 vCPUs (AMD EPYC), summing to 53 min.", "Together these used 382 vCPU-hours."]}}